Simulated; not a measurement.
{"material": "amorphous SiO₂/largely crystalline HfO₂ with an oxide layer of 50% Ho and 50% Lu", "family": "dipole layers between amorphous silica and largely crystalline hafnia", "design": {"dopant": "Lu", "codopant": "Ho", "share": 50}, "added_cations_1e14_per_cm2": {"Ho": 3.63, "Lu": 3.63}, "method": "Learned potentials made this structure. NEP89 quenched the two films, and PET-MAD relaxed them, and then, with every mass set to 25 u, melted the middle of the stack at 5000 K, held it at 3200 K for 4.5 ps, cooled it to 1400 K in 9 ps and then to 100 K, and relaxed it. r²SCAN in our DFT code at 500 eV (PAW, Γ point, dipole correction) then relaxed it for up to 12 steps, towards 0.12 eV/Å. Atoms tagged 0 stayed where the potentials put them, and those tagged 2 moved as one body. The undoped stacks' and crystalline oxides' values were calculated beforehand in our DFT code, with the same PAW files. A threshold shift is the vacuum step of a blank, which is the same stack with a layer of HfO₂, less this stack's. The learned potential is poor for open 4f shells, so it melted Y in place of Ho, and only the DFT relaxation tells the two apart. There Ho is trivalent, with its 4f electrons held in the core, so their levels are left out of the gap.", "check_against_measurements": "This method missed its check: for six elements, differences between mean shifts were 0.32 V off, where 0.25 was allowed and predicting no change gives 0.44. That supports a large change's direction, and not its size. The other quantities are unchecked. No measured shift was compared for Ho. No measured shift was compared for Lu.", "limits": "There is no silicon channel, gate metal or fixed charge, and the layer was put at the interface by hand. The potentials have no explicit long-range electrostatics. PET-MAD's energies favour large dipoles more than r²SCAN's do, so it probably exaggerates differences between layers. The slab's free faces can set its gap. The melt's height is fixed by an assumed volume for each oxide, which the added thickness mostly repeats.", "note": "This is one small glass. Its step scatters from glass to glass by 0.6 to 1.2 V, depending on the layer, so only the mean of many is a prediction. A state's shares are as our DFT code divides it among the atoms, and another division would give other shares.", "caution": "Some of these results are doubtful; see the notes after them.", "zero_of_the_shifts": "The blank only adds HfO₂ to HfO₂, which should shift nothing, yet its vacuum step lies 0.26 ± 0.05 V from that of the stack with no layer, for an unknown cause. So the zero of these shifts is unsure by about that much, and those from the blank were mostly more negative than the measured ones. This layer's mean shift is negative from the blank and positive from the stack with no layer, so the calculation doesn't show which way it moves a threshold.", "threshold_shift_of_all_cells_V": {"mean": -0.219, "standard_error": 0.072, "cells": 128, "mean_from_the_stack_with_no_layer": 0.046}, "r2SCAN": {"vacuum_step_hafnia_less_silica_eV": -0.993, "slab_gap_eV": 4.197, "highest_filled_state_shares": {"O": 0.92, "Si": 0.01, "Hf": 0.03, "Lu": 0.03, "Ho": 0.01}, "lowest_empty_state_shares": {"O": 0.53, "Si": 0.08, "Hf": 0.09, "Lu": 0.26, "Ho": 0.04}, "threshold_shift_V": -0.697, "largest_force_left_eV_per_angstrom": 0.135, "dopants": {"Ho": {"effective_coordination_number": 5.93, "oxygen_bond_angstrom": 2.258, "share_of_its_oxygens_on_Si": 0.21, "share_of_its_oxygens_on_Hf": 0.75}, "Lu": {"effective_coordination_number": 4.65, "oxygen_bond_angstrom": 2.181, "share_of_its_oxygens_on_Si": 0.53, "share_of_its_oxygens_on_Hf": 0.53}}, "Si_O_Si_bridges": 42, "oxygens_on_one_Si": 12, "O_O_bonds": 0}, "structure_from_the_learned_potentials": {"cell_angstrom": [10.5, 10.5, 29.0], "elements": "O O O O O O O O O Si O O Si Si O Si Si Si O O O O O O O Si O O O O O Si O O O O O O O O O O Si Si Si O Si O O O Si O O O Si Si O O Si Si Si O Si O Si Si O O Si O Si Si O Hf O O O O O O O Hf Hf O O O Hf Hf O Hf O O O Hf Hf O Hf O O O Hf O O O O O O Hf O O O O Hf O O Hf O Hf Hf O O O O Hf O Hf O O O O O Hf O Hf Hf O Hf Hf O Hf O Hf O O O O O O Lu Ho Ho O Lu O Lu O Ho O O O O Ho O Lu", "tags": "10010001001010111010110111011000110111100011001000000010111011111011000022212112122111212112221111111212121121222111112212211211122222122122212211111111111111111111", "positions_angstrom": [[1.898, 2.271, 10.285], [7.977, 2.748, 6.839], [0.426, 9.484, 7.421], [9.231, 2.626, 14.595], [2.584, 2.646, 5.712], [4.185, 0.449, 6.173], [9.515, 9.741, 5.235], [1.558, 5.682, 9.817], [2.039, 4.202, 7.738], [7.746, 1.691, 8.035], [3.304, 1.826, 12.389], [6.371, 1.012, 7.578], [0.738, 9.677, 13.798], [0.568, 9.525, 5.795], [1.888, 5.721, 15.628], [5.122, 4.41, 9.367], [1.486, 5.631, 11.425], [9.56, 9.828, 8.209], [5.966, 10.111, 10.609], [1.297, 8.131, 5.298], [8.568, 6.218, 10.037], [3.69, 0.448, 9.794], [8.597, 4.931, 5.598], [9.08, 8.048, 11.868], [7.53, 2.217, 9.524], [7.638, 2.089, 14.434], [0.085, 3.268, 6.21], [7.523, 0.5, 14.563], [5.44, 4.439, 10.988], [8.351, 9.051, 7.454], [9.152, 0.88, 8.039], [5.559, 10.349, 6.831], [7.683, 5.728, 12.363], [2.074, 4.258, 12.028], [2.138, 6.81, 7.473], [0.702, 9.711, 12.089], [9.856, 9.373, 9.732], [7.115, 2.711, 13.067], [5.528, 5.108, 13.635], [9.245, 4.48, 8.182], [2.243, 1.184, 7.864], [7.773, 6.522, 7.549], [8.953, 6.459, 11.578], [3.954, 7.6, 11.799], [9.147, 3.828, 6.673], [1.614, 5.299, 5.415], [3.033, 1.841, 9.182], [8.038, 7.598, 5.212], [1.598, 0.23, 5.462], [6.657, 4.666, 8.808], [1.607, 3.85, 6.22], [4.051, 5.562, 8.731], [10.165, 6.702, 6.578], [6.602, 9.758, 5.691], [0.146, 1.897, 14.302], [1.216, 6.734, 6.138], [1.566, 3.768, 17.881], [5.367, 6.874, 11.647], [4.803, 9.697, 9.624], [2.69, 1.112, 6.294], [6.002, 5.459, 12.169], [2.582, 6.717, 11.94], [9.667, 9.481, 11.335], [3.824, 8.604, 10.472], [2.026, 2.654, 11.905], [8.066, 5.465, 8.729], [4.268, 2.972, 9.091], [8.803, 0.215, 11.77], [8.619, 6.443, 6.176], [5.19, 9.317, 8.063], [2.451, 5.576, 8.486], [8.099, 9.102, 5.842], [5.472, 3.938, 21.971], [4.002, 7.438, 23.358], [2.706, 2.191, 23.733], [4.152, 5.652, 19.864], [5.149, 9.188, 23.784], [6.712, 7.461, 18.39], [9.171, 6.909, 18.223], [8.002, 3.939, 21.781], [9.327, 0.833, 17.767], [6.588, 5.688, 22.262], [1.338, 2.191, 22.258], [6.774, 0.406, 18.024], [6.586, 8.953, 16.373], [4.091, 4.299, 17.682], [1.339, 9.19, 22.256], [2.61, 0.561, 16.185], [10.4, 2.188, 23.785], [5.395, 9.136, 18.337], [6.78, 9.26, 20.098], [2.707, 9.192, 23.731], [2.706, 5.694, 23.732], [4.002, 0.438, 23.361], [7.98, 3.786, 19.668], [4.224, 7.457, 17.997], [2.89, 4.014, 19.581], [6.262, 5.98, 16.342], [9.283, 9.295, 19.604], [7.116, 5.68, 20.115], [7.984, 10.389, 16.38], [2.752, 7.44, 21.774], [3.971, 2.207, 19.452], [5.147, 5.687, 23.783], [6.92, 2.767, 15.735], [7.956, 5.691, 23.737], [6.817, 2.136, 20.126], [0.156, 2.3, 18.542], [0.222, 3.94, 21.972], [4.095, 9.251, 19.867], [0.223, 7.44, 21.97], [10.4, 9.19, 23.784], [9.253, 7.439, 23.364], [8.885, 5.876, 15.667], [1.51, 2.233, 20.107], [7.866, 7.287, 16.636], [3.92, 2.068, 15.964], [2.8, 7.368, 19.578], [4.001, 3.937, 23.362], [8.002, 0.439, 21.779], [10.245, 0.292, 14.44], [7.958, 2.191, 23.738], [8.004, 7.438, 21.779], [2.938, 0.437, 19.604], [1.634, 5.614, 20.16], [6.589, 2.19, 22.263], [2.127, 9.133, 16.393], [6.621, 3.979, 18.239], [1.407, 7.214, 18.135], [2.752, 0.44, 21.775], [5.474, 0.44, 21.971], [9.255, 0.438, 23.362], [0.223, 0.439, 21.967], [1.337, 5.691, 22.258], [5.504, 5.697, 18.329], [5.149, 2.188, 23.788], [6.59, 9.189, 22.261], [8.115, 0.508, 19.648], [5.476, 7.438, 21.97], [9.252, 3.939, 23.365], [7.958, 9.192, 23.736], [8.135, 7.643, 19.78], [2.749, 3.94, 21.777], [10.399, 5.69, 23.786], [9.332, 2.114, 20.027], [1.252, 2.213, 15.47], [1.591, 9.226, 20.002], [1.546, 0.738, 17.958], [7.16, 4.761, 14.932], [0.386, 9.12, 18.011], [7.089, 1.332, 11.344], [2.21, 10.379, 14.096], [2.98, 10.308, 12.043], [10.438, 5.832, 11.892], [2.771, 3.876, 16.075], [9.501, 3.99, 18.319], [0.185, 5.599, 17.232], [0.716, 2.207, 12.801], [9.221, 8.868, 16.424], [3.795, 8.554, 13.093], [4.077, 0.127, 17.693], [5.362, 2.244, 17.66], [0.667, 8.16, 14.21], [2.493, 7.627, 15.011]]}, "structure_after_r2SCAN": {"cell_angstrom": [10.5, 10.5, 29.0], "elements": "O O O O O O O O O Si O O Si Si O Si Si Si O O O O O O O Si O O O O O Si O O O O O O O O O O Si Si Si O Si O O O Si O O O Si Si O O Si Si Si O Si O Si Si O O Si O Si Si O Hf O O O O O O O Hf Hf O O O Hf Hf O Hf O O O Hf Hf O Hf O O O Hf O O O O O O Hf O O O O Hf O O Hf O Hf Hf O O O O Hf O Hf O O O O O Hf O Hf Hf O Hf Hf O Hf O Hf O O O O O O Lu Ho Ho O Lu O Lu O Ho O O O O Ho O Lu", "tags": "10010001001010111010110111011000110111100011001000000010111011111011000022212112122111212112221111111212121121222111112212211211122222122122212211111111111111111111", "positions_angstrom": [[2.008, 2.488, 10.13], [7.977, 2.748, 6.839], [0.426, 9.484, 7.421], [9.398, 2.773, 14.226], [2.584, 2.646, 5.712], [4.185, 0.449, 6.173], [9.515, 9.741, 5.235], [1.529, 5.675, 9.799], [2.039, 4.202, 7.738], [7.746, 1.691, 8.035], [3.477, 2.041, 12.217], [6.371, 1.012, 7.578], [0.924, 9.74, 13.67], [0.568, 9.525, 5.795], [1.948, 5.882, 15.155], [5.122, 4.399, 9.303], [1.429, 5.707, 11.414], [9.56, 9.828, 8.209], [5.776, 10.192, 10.745], [1.297, 8.131, 5.298], [8.516, 6.227, 10.046], [3.694, 0.503, 9.713], [8.597, 4.931, 5.598], [9.02, 8.075, 11.877], [7.496, 2.193, 9.521], [7.807, 2.348, 14.008], [0.085, 3.268, 6.21], [7.588, 0.759, 13.916], [5.357, 4.389, 10.922], [8.351, 9.051, 7.454], [9.152, 0.88, 8.039], [5.559, 10.349, 6.831], [7.546, 5.812, 12.36], [2.081, 4.365, 12.046], [2.138, 6.81, 7.473], [0.734, 9.623, 12.011], [9.861, 9.256, 9.683], [7.27, 3.078, 12.711], [5.349, 5.058, 13.54], [9.245, 4.48, 8.182], [2.243, 1.184, 7.864], [7.773, 6.522, 7.549], [8.877, 6.488, 11.59], [3.877, 7.641, 11.75], [9.147, 3.828, 6.673], [1.614, 5.299, 5.415], [3.092, 1.905, 9.084], [8.038, 7.598, 5.212], [1.598, 0.23, 5.462], [6.657, 4.666, 8.808], [1.607, 3.85, 6.22], [4.051, 5.562, 8.731], [10.165, 6.702, 6.578], [6.602, 9.758, 5.691], [0.282, 1.992, 13.966], [1.216, 6.734, 6.138], [1.685, 4.074, 17.31], [5.237, 6.826, 11.532], [4.759, 9.716, 9.599], [2.69, 1.112, 6.294], [5.862, 5.427, 12.087], [2.465, 6.861, 11.865], [9.719, 9.448, 11.286], [3.775, 8.63, 10.397], [2.146, 2.781, 11.736], [8.066, 5.465, 8.729], [4.352, 2.964, 8.906], [8.883, 0.246, 11.569], [8.619, 6.443, 6.176], [5.19, 9.317, 8.063], [2.451, 5.576, 8.486], [8.099, 9.102, 5.842], [5.536, 4.268, 21.367], [4.067, 7.769, 22.755], [2.771, 2.522, 23.13], [4.207, 6.052, 19.249], [5.213, 9.518, 23.18], [6.802, 7.807, 17.824], [9.281, 7.199, 17.665], [8.066, 4.27, 21.177], [9.463, 1.12, 17.213], [6.653, 6.018, 21.658], [1.402, 2.521, 21.655], [6.9, 0.695, 17.468], [6.66, 9.298, 15.794], [4.224, 4.601, 17.145], [1.404, 9.52, 21.652], [2.793, 0.939, 15.746], [10.464, 2.518, 23.181], [5.52, 9.482, 17.771], [6.866, 9.594, 19.514], [2.772, 9.523, 23.127], [2.77, 6.024, 23.129], [4.066, 0.768, 22.757], [8.083, 4.121, 19.063], [4.283, 7.793, 17.257], [2.956, 4.347, 18.982], [6.292, 6.388, 15.814], [9.382, 9.613, 19.033], [7.163, 5.999, 19.513], [8.065, 10.727, 15.807], [2.817, 7.77, 21.17], [4.045, 2.559, 18.946], [5.211, 6.018, 23.18], [7.14, 2.855, 15.395], [8.021, 6.021, 23.134], [6.888, 2.486, 19.466], [0.26, 2.629, 17.973], [0.286, 4.271, 21.368], [4.163, 9.485, 19.266], [0.288, 7.771, 21.367], [10.465, 9.52, 23.18], [9.317, 7.77, 22.76], [8.934, 6.129, 15.174], [1.583, 2.6, 19.543], [7.961, 7.617, 16.077], [4.176, 2.346, 15.473], [2.87, 7.702, 18.966], [4.065, 4.268, 22.758], [8.067, 0.77, 21.176], [10.398, 0.409, 14.26], [8.023, 2.522, 23.135], [8.068, 7.769, 21.176], [3.042, 0.759, 19.047], [1.674, 5.979, 19.53], [6.654, 2.52, 21.66], [2.372, 9.596, 16.204], [6.783, 4.357, 17.574], [1.564, 7.511, 17.362], [2.816, 0.77, 21.171], [5.538, 0.77, 21.368], [9.319, 0.769, 22.759], [0.288, 0.77, 21.364], [1.402, 6.022, 21.654], [5.616, 6.028, 17.767], [5.213, 2.519, 23.185], [6.654, 9.52, 21.657], [8.243, 0.827, 19.063], [5.54, 7.769, 21.367], [9.316, 4.269, 22.762], [8.022, 9.522, 23.133], [8.244, 7.971, 19.191], [2.814, 4.27, 21.174], [10.464, 6.02, 23.182], [9.414, 2.452, 19.451], [1.406, 2.469, 15.05], [1.654, 9.509, 19.39], [1.662, 1.111, 17.479], [7.199, 4.938, 14.651], [0.477, 9.481, 17.423], [7.136, 1.316, 11.349], [2.328, 10.624, 13.814], [3.384, 10.461, 11.98], [10.367, 5.848, 11.867], [2.975, 4.141, 15.466], [9.595, 4.303, 17.715], [0.258, 5.865, 16.617], [0.809, 2.172, 12.451], [9.256, 9.19, 15.949], [3.902, 8.614, 13.036], [4.265, 0.542, 17.27], [5.511, 2.555, 17.242], [0.962, 8.337, 14.358], [2.83, 7.771, 15.324]]}, "notes_on_the_results": {"known_limit": "Where our DFT code holds a lanthanide's 4f shell in the core, it uses pslibrary's PAW files with an added f projector. That projector was set by agreement with VASP, so a repeat in VASP isn't wholly independent. "}, "run_times": ["melt and quench of 2 cells with the learned potential PET-MAD, 64 runs (164 atoms): 3,390 to 8,119 s each on 4 vCPUs (AMD EPYC).", "r²SCAN relaxation in our DFT code, 128 runs (164 atoms): 139 to 1,400 s each on 16 vCPUs (AMD EPYC, Intel Xeon).", "HSE06 single point in our DFT code, 4 runs (164 atoms): 642 to 1,086 s each on 16 vCPUs (AMD EPYC, Intel Xeon)."]}